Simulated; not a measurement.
{"formula": "La3Ir4Al7", "space_group": "C2/m", "property": "optical response and colour of a metal", "method": {"name": "r²SCAN", "program": "dft", "known_error": "In our tests on 21 metals, its reflectance near 633 nm missed the measured one by 4 percentage points in the median, but by 19 to 28 in copper, TiN and AuAl₂, and in an earlier test by 38 in VN."}, "notes": ["The spectrum is that of independent particles, without local fields or spin–orbit coupling. The free electrons' damping isn't calculated, but taken as 0.1 eV. The transitions between bands are smeared by 0.1 eV, and their lifetimes, which would smooth peaks and dips, are left out.", "A reflectance is a flat surface's at normal incidence, and the colour is that of its mirror reflection in daylight. They and ε are means over polarisations. The film is free-standing and has that mean ε, and the sunlight is AM1.5G. The sphere is far smaller than the wavelength, and a value for a range is a mean over photon energy.", "r²SCAN misplaces the f levels of La, so the transitions from or to them are unreliable.", "The lowest plasmon is taken as the first energy at which ε₁ rises through zero with an ε₂ under 2, or under 5 if that zero is sharp. The strongest peak of energy loss can lie far higher. Over 8 eV ε₁ often grazes zero, so the plasmon can be many eV wide, and another zero could have counted. Its energy hasn't been tested against measurement."], "structure": {"cell": {"a": 15.789, "b": 4.29, "c": 9.718, "beta": 125.15}, "sites": [["La", "2a", 0, 0, 0], ["La", "4i", 0.3067, 0, 0.2981], ["Ir", "4i", 0.1098, 0, 0.8324], ["Ir", "4i", 0.3385, 0, 0.7143], ["Al", "2c", 0, 0, 0.5], ["Al", "4i", 0.1594, 0, 0.424], ["Al", "4i", 0.3172, 0, 0.9808], ["Al", "4i", 0.494, 0, 0.7078]], "relaxed_in": "r²SCAN", "starting_structure": "a calculated one from the Alexandria database"}, "values": {"unscreened_plasma_energy_of_free_electrons_eV": 3.32, "least_unscreened_plasma_energy_over_polarisations_eV": 2.17, "polarisation_of_plasmon_and_onset": "in the direction in which the crystal conducts best", "lowest_plasmon_eV": 15.02, "interband_onset_eV": null, "reflectance_percent": {"450 nm": 51, "550 nm": 57, "633 nm": 58, "650 nm": 58}, "permittivity_at_633_nm": {"ε1": -3.2, "ε2": 22}, "interband_ε2": {"0.5 eV": 69, "0.75 eV": 60, "1 eV": 45, "1.25 eV": 35, "1.5 eV": 29, "2 eV": 22, "3 eV": 13, "5 eV": 8.2}, "plasmonic_quality_−ε1/ε2_at_633_nm": 0.15, "colour_CIELAB": {"L*": 80, "a*": -1, "b*": 6, "C*": 6}, "sunlight_absorbed_by_an_opaque_piece_percent": 39, "daylight_through_a_10_nm_film_percent": 23, "width_of_hyperbolic_range_eV": 0.0, "absorption_of_a_small_sphere_in_water_um2_per_um3": {"400 to 700 nm": 17, "700 to 1350 nm": 4.6}, "mean_interband_ε2_from_800_to_2500_nm": 46}, "ground_state": {"method": "r²SCAN", "program": "dft", "energy_above_hull_meV_per_atom": 79, "magnetic_order": "none"}, "notes_on_the_results": {"notes": ["The free electrons' plasma energy is 3.32 eV (4.5 along b, 2.9 at 6° from a and 2.2 nearly perpendicular to the ab plane). The plasmon is given for light polarised in the direction in which the crystal conducts best. That polarisation's ε₁ first rises through zero at 4.61 eV, but with an ε₂ of 6.8 that is too damped to count as a plasmon. The lowest zero that is sharp, or has little loss, is the plasmon at 15.02 eV.", "For light polarised in the direction in which the crystal conducts best, the ε₂ of the transitions between bands is already over 1 at 0.3 eV, the lowest energy that is looked at, so no onset is given. A clear window, in which it stays under 1 just above the plasmon, is looked for only where the plasmon lies under 5 eV.", "At 633 nm, depending on the polarisation, the reflectance runs from 56 to 60%, a contrast of 3 points by the unrounded values.", "The absorption of a small sphere of it in water has no strong, clear peak between 0.5 and 5 eV, but rises to 55 μm² per μm³ by 5 eV. The sphere's plasmon needs ε₁ near −3.5 and a small ε₂.", "From 4.02 eV to 5.23 eV, ε₁ is negative for one polarisation and positive for another, and that is the widest of several such stretches. But to count as hyperbolic it has to be larger in size than ε₂ in both, and no such range is 0.05 eV wide. Within that stretch it comes nearest at 4.93 eV, where ε is −1.3 + 7.8i at 17° from a and 1.3 + 7.5i along b."]}, "run_times": {"this_property": ["r²SCAN single point with independent-particle optics (14 atoms, 240 k-points, 120-point k-mesh for the optics, 198 bands, k·p interpolation between the k-points): 77 s on 16 vCPUs (AMD EPYC)."]}}